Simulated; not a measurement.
{"formula": "LiZnInCl6", "space_group": "P-31c", "property": "electric field gradients and quadrupole couplings", "method": {"name": "r²SCAN", "program": "dft", "known_error": "In our tests on 74 crystals, 83 quadrupole couplings of various elements lay typically 10% from the measured ones, and within 25% four times in five, though small ones can be far off."}, "notes": ["The gradients are for atoms at rest. Vzz is the tensor's principal value of largest size. A coupling is the size of eQVzz/h, for the isotope's tabulated quadrupole moment Q (Stone, IAEA, INDC(NDS)-0833, 2021).", "Spin–orbit coupling is left out, which can move the gradients at and beside In. In our tests it moved some heavy elements' by next to nothing, and Bi's in Bi₂Se₃ by over half.", "The remaining notes are on the crystal's structure and ground state.", "The gap of a halide in r²SCAN is typically 25 to 35% too narrow, by our tests."], "values": {"sites": {"Li": {"Vzz_1e21_V_per_m2": -0.02, "asymmetry": 0.0, "isotope": "7Li", "quadrupole_coupling_size_MHz": 0.019, "highest_NQR_line_MHz": 0.01}, "Zn": {"Vzz_1e21_V_per_m2": 0.081, "asymmetry": 0.0, "isotope": "67Zn", "quadrupole_coupling_size_MHz": 0.238, "highest_NQR_line_MHz": 0.071}, "In": {"Vzz_1e21_V_per_m2": 1.2, "asymmetry": 0.0, "isotope": "115In", "quadrupole_coupling_size_MHz": 22.3, "highest_NQR_line_MHz": 3.72}, "Cl": {"Vzz_1e21_V_per_m2": -12.0, "asymmetry": 0.48, "Vzz_axis": "at 86° to its shortest bond (to Zn)", "isotope": "35Cl", "quadrupole_coupling_size_MHz": 23.7, "highest_NQR_line_MHz": 12.3}}}, "structure": {"cell": {"a": 6.303, "c": 11.689}, "sites": [["Li", "2b", 0, 0, 0], ["Zn", "2c", "1/3", "2/3", 0.25], ["In", "2d", "2/3", "1/3", 0.25], ["Cl", "12i", 0.0081, 0.3511, 0.1294]], "relaxed_in": "r²SCAN", "starting_structure": "a calculated one from the Alexandria database"}, "ground_state": {"method": "r²SCAN", "program": "dft", "energy_above_hull_meV_per_atom": 31, "magnetic_order": "none"}, "notes_on_the_results": {"notes": ["By Löwdin's projections, Cl's p orbital along the axis of Vzz holds 1.96 electrons, and the two across it 1.79 each on average. These counts move charge from anions to cations, so they compare only between sites with like neighbours, and to about 0.03 electron. In our tests an imbalance of under 0.2 electron followed the gradient poorly."]}, "run_times": {"this_property": ["r²SCAN single point with electric field gradients (18 atoms, 144 k-points): 10 s on 4 vCPUs (AMD EPYC).", "r²SCAN single point (18 atoms, 144 k-points): 15 s on 4 vCPUs (AMD EPYC).", "Together these used 1.7 vCPU-minutes."]}}